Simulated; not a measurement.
{"formula": "K2SiP2", "space_group": "Ibam", "property": "dielectric response", "method": {"name": "r²SCAN perturbation theory for the field, and r²SCAN+rVV10 finite displacements for the vibrations, at 0 K", "program": "dft", "known_error": "In our tests against measurements, in r²SCAN, electronic permittivities of main-group and closed-shell compounds were typically 4% too high (65 crystals), and static ones under 20 were 4% off (85, mostly measured at room temperature)."}, "notes": ["In our tests on crystals that have gaps under 1.5 eV and no Pb or Bi, the electronic permittivity was up to 40% off.", "The indices and the reflectance, at normal incidence, hold well below the gap and above the vibrations, and the polarisability is by Clausius and Mossotti's relation. A single permittivity is a mean over directions, and the single index and the reflectance follow from the mean electronic permittivity. The principal indices are listed lowest first, and the birefringence is their spread.", "Tensors have x along a and y in the plane of a and b, and a Born tensor is that of the atom at its site's listed position, with a row for each direction of the field.", "The listed frequencies are harmonic, at Γ and transverse, with each degenerate set given once. Stability away from Γ wasn't calculated.", "The remaining notes are on the crystal's structure and ground state.", "The gap in r²SCAN+rVV10 is typically 20 to 30% too narrow, by our tests."], "values": {"static_permittivity": 8.76, "electronic_permittivity": 5.03, "ionic_permittivity": 3.72, "refractive_index": 2.24, "principal_refractive_indices": [2.065, 2.089, 2.545], "birefringence": 0.481, "reflectance_below_the_gap": 0.147, "electronic_polarisability_Å3_per_formula_unit": 18.2, "static_permittivity_tensor": [[7.3, 0, 0], [0, 6.56, 0], [0, 0, 12.4]], "electronic_permittivity_tensor": [[4.26, 0, 0], [0, 4.36, 0], [0, 0, 6.48]], "born_charges_e": [{"site": "K", "mean": 1.16, "tensor": [[1.2, 0.27, 0], [0.18, 1.13, 0], [0, 0, 1.15]]}, {"site": "Si", "mean": 1.89, "tensor": [[0.7, 0, 0], [0, 0.85, 0], [0, 0, 4.13]]}, {"site": "P", "mean": -2.1, "tensor": [[-1.54, -0.46, 0], [-0.53, -1.55, 0], [0, 0, -3.22]]}], "infrared_active_frequencies_cm-1": [94, 108, 111, 152, 164, 177, 203, 415, 467, 484], "permittivity_that_each_adds": [0.22, 0.17, 1.09, 0.71, 0.31, 0.17, 0.01, 0.88, 0.06, 0.07], "other_optical_frequencies_cm-1": [89, 101, 103, 110, 111, 119, 135, 135, 164, 206, 207, 298, 330, 373, 388, 392, 489], "highest_polar_longitudinal_frequency_cm-1": 496}, "structure": {"cell": {"a": 6.805, "b": 12.898, "c": 6.071}, "sites": [["K", "8j", 0.1603, 0.3536, 0], ["Si", "4a", 0, 0, 0.25], ["P", "8j", 0.1666, 0.0968, 0]], "relaxed_in": "r²SCAN+rVV10", "starting_structure": "a calculated one from the Materials Project"}, "ground_state": {"method": "r²SCAN+rVV10", "program": "dft", "energy_above_hull_meV_per_atom": 0, "magnetic_order": "none"}, "notes_on_the_results": {"notes": ["Of the 3.72 that the ions add to the mean permittivity, 1.09 comes from the vibration at 111 cm⁻¹ (kinetic energy 53% K, 30% P and 16% Si), 0.88 from that at 415 cm⁻¹ (67% Si and 33% P) and 0.71 from that at 152 cm⁻¹ (60% K and 36% P). The lowest vibration that adds 0.1 or more is at 94 cm⁻¹ (88% K), and adds 0.22. The polar vibrations' mean frequency, weighted by what each adds and taken over inverse squares, is 142 cm⁻¹.", "The lowest optical vibration's kinetic energy is 99% K, and the highest one's 68% Si and 32% P.", "The structure's symmetry forbids piezoelectricity."]}, "run_times": {"this_property": ["r²SCAN+rVV10 finite-difference Γ-point phonons with their ground state (10 atoms, 72 k-points): 29 s on 16 vCPUs (AMD EPYC).", "r²SCAN DFPT permittivity and Born charges with their ground state (10 atoms, 72 k-points, further k-points of its own for the field's response): 10 s on 16 vCPUs (AMD EPYC).", "Together these used 10 vCPU-minutes."]}}